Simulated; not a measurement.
{"formula": "NaNbOBr4", "space_group": "C2", "property": "band gap", "method": {"name": "HSE06, without phonons or spin–orbit coupling, but for the values that name the coupling", "program": "dft", "known_error": "In our tests on 25 oxides of early transition metals to which it gave 2 to 4 eV, HSE06 missed the measured gap, mostly an edge of absorption, by 0.4 eV on average, and was usually too wide."}, "notes": ["HSE06's band edges were sought on its k-mesh, at points where the ground state's bands lie at or near their edges, and where its own levels pointed to a narrower gap. So a place that symmetry doesn't fix is usually taken from those bands, and is only rough.", "Coordinates of k are in the reciprocal axes of the conventional cell."], "structure": {"cell": {"a": 13.298, "b": 3.926, "c": 7.221, "beta": 106.86}, "sites": [["Na", "2a", 0, 0, 0], ["Nb", "2b", 0, 0.4455, 0.5], ["O", "2b", 0, 0.9939, 0.5], ["Br", "4c", 0.1362, 0.5049, 0.3142], ["Br", "4c", 0.1437, 0.5073, 0.8199]], "relaxed_in": "r²SCAN+rVV10", "starting_structure": "a calculated one from the Open Quantum Materials Database"}, "values": {"band_gap_eV": 2.56, "gap_type": "indirect", "valence_top_at": "zone-boundary point k = (0.5, 0.5, 0)", "conduction_bottom_at": "zone-boundary point k = (1, 0, 0)", "least_direct_gap_eV": 2.63, "least_direct_gap_at": "near k = (0.64, 0, 0.03)", "band_gap_with_spin_orbit_eV": 2.54}, "ground_state": {"method": "r²SCAN+rVV10", "program": "dft", "energy_above_hull_meV_per_atom": 23, "band_gap_eV": 1.87, "magnetic_order": "none"}, "notes_on_the_results": {"notes": ["The gap with spin–orbit coupling is HSE06's, less the 0.02 eV that the coupling takes from the gap in r²SCAN on this structure."]}, "run_times": {"this_property": ["HSE06 single point with band energies (7 atoms, 72 k-points, bands at 5 k-points): 20 s on 16 vCPUs (Intel Xeon).", "r²SCAN single point, 2 runs (7 atoms): 12 s (60 k-points) and 27 s (225 k-points) on 4 vCPUs (Intel Xeon).", "r²SCAN single point with band energies, 3 runs (7 atoms, 60 k-points): from 13 s (bands at 11 k-points) to 26 s (bands at 87 k-points) on 4 vCPUs (Intel Xeon), summing to 57 s.", "r²SCAN+SOC single point with band energies (7 atoms, 60 k-points, with a search for the band edges over many further k-points): 39 s on 16 vCPUs (Intel Xeon).", "Together these used 22 vCPU-minutes.", "Of these, the runs added for a study of the band edges with spin–orbit coupling (methods run: r²SCAN, r²SCAN+SOC) used 17 vCPU-minutes.", "A calculation may also rest on runs that weren't added for it."]}}